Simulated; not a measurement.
{"material": "Ta2N", "space_group": "P-3m1 (164)", "method": "Plane-wave PAW DFT in our DFT code, on a perfect, fully ordered crystal, which may really be disordered, or stable only at another pressure or temperature. The main method, r²SCAN, relaxed it at 0 K within its space group, and searched its primitive cell for a lower electronic or magnetic state. Its Fermi surface is in r²SCAN, PBEsol, LAK (the meta-GGA of Lebeda, Aschebrock and Kümmel), HSE06 and r²SCAN with spin–orbit coupling, all from that structure and any moments, with no further search. Spin–orbit coupling is left out unless it's named. The interpolated bands were cut into sheets at a row of energies, for a thermal mean at 295 K, and Chambers's formula was summed over the electrons' semiclassical orbits on them, without magnetic breakdown. Except in any section on phonons, the scattering isn't calculated. Every state is assumed to have either the same mean free path λ or the same relaxation time, whose size then cancels from the weak-field Hall coefficient.", "definitions": "The Hall tensor R is that of E = (R B) × J, and is negative for electrons. Its mean is a third of its trace. The Hall density is 1/|eR|, from that mean, and counts the carriers only for a single round pocket. ρλ is the resistivity times an equal path, and its mean is that of the mean conductivity. The Hall mobility is the size of the mean R over the mean resistivity, so in an anisotropic metal it mixes directions. It's left out where the anisotropy is extreme, or puts it above the mobility for every choice of axes. The ballistic conductance is per area of the named plane. x lies along a, y in the plane of a and b, and z at right angles to both.", "tests": "Our tests, as shares of a Hall tensor's largest component (or of 0.5e-10 m³/C, if that is more), for assumed scattering: in the main method, finer meshes and sheets moved about 4,000 metals' tensors at 0 K by a median 0.3%, about one in 100 by over 10%, and the worst by 56%. Our own sum over the triangles stands in for the orbits where the usual sheets failed, where ρλ differs over tenfold between directions, or where the tensors at 0 and 295 K lie very far apart. In PBEsol, VASP with BoltzTraP2 repeated 131 cells of up to 8 atoms within a median 2.5% for equal paths and 5% for equal times, though a tenth were over about 20% off, and the worst 73%. The finer settings moved the mean transverse magnetoresistance at 100 T nm by a median 0.3% of itself and up to 20%, where it's over 0.001%. HSE06's k-mesh is twice as coarse as the others', and neither it nor the phonons' meshes were tested.", "lab_check": "Our Hall coefficients missed their lab check, which was fixed beforehand for equal paths. In 15 nonmagnetic compounds at room temperature, two of them silicides and none an aluminide, the main method's differed from the measured ones by a median 59%, with one sign wrong, and 5 of 14 elements' signs were wrong too. For equal times the compounds' differed by 57%, with no sign wrong. With the phonons' own scattering they differed by 39%, with no sign wrong, in the 14 that gave a value. Most of the measurements are of films or were read off figures, and three doubtful ones were left out. Other studies of three of our worst misses, which we looked for only afterwards, differ from those used by up to tenfold and lie nearer to ours, so these figures may overstate our errors up to twofold.", "series": ["The N–Ta system: Hall coefficients"], "with_the_phonons'_scattering": {"method": "The linearised Boltzmann equation was solved at 295 K, at each functional's own 0 K lattice and without spin–orbit coupling, with harmonic phonons and their couplings from density-functional perturbation theory. It leaves out thermal expansion, anharmonicity, defects and all other scattering. The mean free path is ρλ over the resistivity, averaged over three axes.", "by_method": {"r²SCAN": {"Hall_coefficient_1e-10_m3_C": {"field along a": -1.3, "field along c": -1.27, "mean": -1.29}, "resistivity_uohm_cm": {"along a": 22.4, "along c": 12.7, "mean": 17.9}, "mean_free_path_nm": 5.35, "Hall_mobility_cm2_V_s": 7.2, "cell_lengths_A": [3.074, 3.074, 4.895]}, "PBEsol": {"Hall_coefficient_1e-10_m3_C": {"field along a": -0.995, "field along c": -0.43, "mean": -0.807}, "resistivity_uohm_cm": {"along a": 17.0, "along c": 10.7, "mean": 14.2}, "mean_free_path_nm": 7.05, "Hall_mobility_cm2_V_s": 5.7, "cell_lengths_A": [3.078, 3.078, 4.824]}, "RPBE": {"Hall_coefficient_1e-10_m3_C": {"field along a": -1.03, "field along c": -0.896, "mean": -0.987}, "resistivity_uohm_cm": {"along a": 21.0, "along c": 12.6, "mean": 17.2}, "mean_free_path_nm": 5.9, "Hall_mobility_cm2_V_s": 5.8, "cell_lengths_A": [3.115, 3.115, 4.909]}}, "the_resistivity's_lab_check": "This method missed its lab check. At room temperature the main method differed from the measured phonon-limited resistivities of 10 compounds by a factor of 1.6 on average (7 too low). Studies of one compound can differ by 70%. It differed from 16 less certain values, most of which include defects' resistance, by a factor of 1.9 on average (15 too low)."}, "Hall_coefficient_at_295_K_for_assumed_scattering_1e-10_m3_C": {"r²SCAN": {"equal_mean_free_paths": {"field along a": -0.904, "field along c": -1.3, "mean": -1.03}, "equal_relaxation_times": {"field along a": -1.45, "field along c": -1.38, "mean": -1.43}}, "PBEsol": {"equal_mean_free_paths": {"field along a": -0.625, "field along c": -1.11, "mean": -0.786}, "equal_relaxation_times": {"field along a": -1.27, "field along c": -1.12, "mean": -1.22}}, "LAK": {"equal_mean_free_paths": {"field along a": -0.643, "field along c": -1.69, "mean": -0.993}, "equal_relaxation_times": {"field along a": -1.42, "field along c": -1.64, "mean": -1.49}}, "HSE06": {"equal_mean_free_paths": {"field along a": -0.254, "field along c": -1.6, "mean": -0.705}, "equal_relaxation_times": {"field along a": -1.23, "field along c": -1.36, "mean": -1.27}}, "r²SCAN with spin–orbit coupling": {"equal_mean_free_paths": {"field along a": -0.52, "field along c": -0.66, "mean": -0.567}, "equal_relaxation_times": {"field along a": -1.31, "field along c": -1.17, "mean": -1.26}}}, "its_mean_for_equal_paths": {"sign": "All 5 methods with a value have it negative, though they share that assumption.", "range_across_methods_1e-10_m3_C": 0.463, "as_percent_of_their_mean_size": 57.0}, "from_that_mean": {"r²SCAN": {"sign": "as of electrons", "Hall_density_1e22_per_cm3": 6.03, "Hall_density_per_atom": 0.805, "Hall_mobility_for_each_nm_of_path_cm2_V_s": 1.07}, "PBEsol": {"sign": "as of electrons", "Hall_density_1e22_per_cm3": 7.94, "Hall_density_per_atom": 1.06, "Hall_mobility_for_each_nm_of_path_cm2_V_s": 0.797}, "LAK": {"sign": "as of electrons", "Hall_density_1e22_per_cm3": 6.28, "Hall_density_per_atom": 0.839, "Hall_mobility_for_each_nm_of_path_cm2_V_s": 1.03}, "HSE06": {"sign": "as of electrons", "Hall_density_1e22_per_cm3": 8.86, "Hall_density_per_atom": 1.18, "Hall_mobility_for_each_nm_of_path_cm2_V_s": 0.705}, "r²SCAN with spin–orbit coupling": {"sign": "as of electrons", "Hall_density_1e22_per_cm3": 11.0, "Hall_density_per_atom": 1.47, "Hall_mobility_for_each_nm_of_path_cm2_V_s": 0.542}}, "by_band_in_r²SCAN_for_equal_paths": {"about": "The bands near the Fermi level, upwards in energy, but for those with next to no part. Two that a screw axis sticks together on a face of the zone count as one.", "bands": [{"percent_of_the_conductivity": 89.2, "part_of_the_mean_Hall_coefficient_1e-10_m3_C": 0.774}, {"percent_of_the_conductivity": 10.7, "part_of_the_mean_Hall_coefficient_1e-10_m3_C": -1.81}]}, "magnetoresistance": {"about": "The rise of the resistivity in a field, in % and to no finer than 0.001, for equal paths. It depends only on the field times the path. A mean is over fields and currents along x, y and z. These values have no lab check.", "transverse_mean": {"r²SCAN": {"100 T nm": 1.5, "1000 T nm": 32.0}, "PBEsol": {"100 T nm": 1.4, "1000 T nm": 31.0}, "LAK": {"100 T nm": 1.5, "1000 T nm": 32.0}, "HSE06": {"100 T nm": 1.4, "1000 T nm": 31.0}, "r²SCAN with spin–orbit coupling": {"100 T nm": 1.0, "1000 T nm": 26.0}}, "longitudinal_mean": {"r²SCAN": {"100 T nm": 0.66, "1000 T nm": 15.0}, "PBEsol": {"100 T nm": 0.66, "1000 T nm": 15.0}, "LAK": {"100 T nm": 0.66, "1000 T nm": 15.0}, "HSE06": {"100 T nm": 0.64, "1000 T nm": 14.0}, "r²SCAN with spin–orbit coupling": {"100 T nm": 0.4, "1000 T nm": 12.0}}, "in_r²SCAN_at_100_T_nm": {"field along x": {"current along x": 0.78, "current along y": 1.7, "current along z": 1.2}, "field along y": {"current along x": 1.7, "current along y": 0.81, "current along z": 1.2}, "field along z": {"current along x": 1.5, "current along y": 1.5, "current along z": 0.39}}}, "Fermi_surface": {"r²SCAN": {"rho_lambda_1e-16_ohm_m2": {"along a": 11.5, "along c": 7.37, "mean": 9.68}, "mean_speed_1e5_m_s": 7.93, "ballistic_conductance_1e15_S_m2": {"(0001)": 0.922, "(10-10)": 0.706, "(11-20)": 0.707, "(10-11)": 0.76}}, "PBEsol": {"rho_lambda_1e-16_ohm_m2": {"along a": 11.7, "along c": 7.55, "mean": 9.87}, "mean_speed_1e5_m_s": 7.61, "ballistic_conductance_1e15_S_m2": {"(0001)": 0.906, "(10-10)": 0.695, "(11-20)": 0.695, "(10-11)": 0.747}}, "LAK": {"rho_lambda_1e-16_ohm_m2": {"along a": 11.5, "along c": 7.23, "mean": 9.63}, "mean_speed_1e5_m_s": 8.13, "ballistic_conductance_1e15_S_m2": {"(0001)": 0.932, "(10-10)": 0.705, "(11-20)": 0.707, "(10-11)": 0.761}}, "HSE06": {"rho_lambda_1e-16_ohm_m2": {"along a": 12.1, "along c": 7.43, "mean": 9.99}, "mean_speed_1e5_m_s": 9.2, "ballistic_conductance_1e15_S_m2": {"(0001)": 0.908, "(10-10)": 0.676, "(11-20)": 0.68, "(10-11)": 0.733}}, "r²SCAN with spin–orbit coupling": {"rho_lambda_1e-16_ohm_m2": {"along a": 12.5, "along c": 7.91, "mean": 10.5}, "mean_speed_1e5_m_s": 7.89, "ballistic_conductance_1e15_S_m2": {"(0001)": 0.856, "(10-10)": 0.651, "(11-20)": 0.654, "(10-11)": 0.699}}}, "at_0_K": {"Hall_coefficient_1e-10_m3_C": {"r²SCAN": {"equal_mean_free_paths": {"field along a": -1.12, "field along c": -1.34, "mean": -1.19}, "equal_relaxation_times": {"field along a": -1.48, "field along c": -1.41, "mean": -1.45}}}, "largest_change_of_a_component_with_finer_meshes_and_sheets_in_r²SCAN": {"equal_mean_free_paths": {"1e-10_m3_C": 0.003, "percent_of_the_largest_component": 0.2}, "equal_relaxation_times": {"1e-10_m3_C": 0.001, "percent_of_the_largest_component": 0.1}}}, "copper_calculated_likewise": {"Hall_coefficient_at_295_K_1e-10_m3_C": {"with_the_phonons'_scattering": {"r²SCAN": -0.399, "PBEsol": -0.389, "RPBE": -0.477}, "equal_mean_free_paths": {"r²SCAN": -0.357, "PBEsol": -0.358, "LAK": -0.35, "HSE06": -0.375}, "equal_relaxation_times": {"r²SCAN": -0.452, "PBEsol": -0.453, "LAK": -0.444, "HSE06": -0.472}}, "transverse_magnetoresistance_at_100_T_nm_percent": {"r²SCAN": 0.027, "PBEsol": 0.027, "LAK": 0.027, "HSE06": 0.028}}, "structure_in_r²SCAN": {"conventional_cell": {"lengths_A": [3.0738, 3.0738, 4.8948], "angles_deg": [90.0, 90.0, 120.0]}, "primitive_vectors_A": [[3.0738, 0.0, 0.0], [-1.5369, 2.662, 0.0], [0.0, 0.0, 4.8948]], "fractional_sites": [["Ta", 0.3333, 0.6667, 0.2569], ["Ta", 0.6667, 0.3333, 0.7431], ["N", 0.0, 0.0, 0.0]]}, "run_times": ["r²SCAN relaxation of the crystal, with a search for lower electronic states, in our DFT code (3 atoms): 65 s on 16 vCPUs (AMD EPYC).", "r²SCAN Fermi sheets at 295 K, with their orbits in a magnetic field, in our DFT code (3 atoms): 526 s on 16 vCPUs (Intel Xeon).", "r²SCAN Fermi sheets at 0 K, with their orbits in a magnetic field, in our DFT code, 2 runs (3 atoms): 21 to 40 s each on 16 vCPUs (AMD EPYC, Intel Xeon).", "PBEsol Fermi sheets at 295 K, with their orbits in a magnetic field, in our DFT code (3 atoms): 237 s on 16 vCPUs (Intel Xeon).", "LAK Fermi sheets at 295 K, with their orbits in a magnetic field, in our DFT code (3 atoms): 160 s on 16 vCPUs (AMD EPYC).", "HSE06 Fermi sheets at 295 K, with their orbits in a magnetic field, in our DFT code (3 atoms): 159 s on 16 vCPUs (AMD EPYC).", "r²SCAN with spin–orbit coupling Fermi sheets at 295 K, with their orbits in a magnetic field, in our DFT code (3 atoms): 87 s on 16 vCPUs (AMD EPYC).", "r²SCAN phonons and their Hall coefficient, in our DFT code (3 atoms): 496 s on 32 vCPUs (AMD EPYC).", "PBEsol relaxation of the crystal, with a search for lower electronic states, in our DFT code (3 atoms): 30 s on 32 vCPUs (AMD EPYC).", "PBEsol phonons and their Hall coefficient, in our DFT code (3 atoms): 516 s on 32 vCPUs (AMD EPYC).", "RPBE relaxation of the crystal, with a search for lower electronic states, in our DFT code (3 atoms): 33 s on 32 vCPUs (AMD EPYC).", "RPBE phonons and their Hall coefficient, in our DFT code (3 atoms): 287 s on 32 vCPUs (AMD EPYC)."]}